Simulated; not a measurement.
{"formula": "GeS2", "space_group": "P4_2/nmc", "property": "point defect", "of": {"defect": "F on S's site"}, "method": {"name": "r²SCAN+rVV10 supercell at one k-point, searched from several starting structures in PBEsol, corrected for its size, and set against HSE06's band edges", "program": "VASP 6.6.1, with our DFT code for the band edges and the permittivity, and pydefect 0.10.1 for the correction"}, "notes": ["Charges from +1 to −1 were calculated, in a supercell of 48 atoms whose images lie 9.8 Å apart. There, at one mean-value k-point, away from Γ, VASP relaxed ten defect structures with PBEsol, and then, with r²SCAN+rVV10, the best at each charge that the defect held. A relaxation stops, often at its first step in the second functional, once it is predicted to gain under 4 meV more in the first or 8 meV in the second, and that gain is counted. One that runs out of steps may have up to 50 meV left. The size correction (after Kumagai and Oba) uses a static permittivity of 5.2 to 10.1 by axis.", "F₂ is taken as no richer than at 1000 K and 1 bar, and all else is at 0 K.", "Only the nearest neighbours are listed, so longer bonds may be left out.", "The remaining notes are on the crystal's structure and ground state.", "A real form can lie above another if it is made at high pressure or temperature. DFT can also misrank two forms, as r²SCAN puts rutile above anatase, and hcp Co above bcc.", "The gap in r²SCAN+rVV10 is typically 20 to 30% too narrow, by our tests."], "caution": "The crystal's structure or ground state is in some doubt; see the notes after the results.", "values": {"host_band_gap_eV": 2.26, "stable_charges": [1, 0, -1], "transition_levels": [{"charges": "+1/0", "above_valence_band_eV": 0.91, "below_conduction_band_eV": 1.35}, {"charges": "0/-1", "above_valence_band_eV": 1.35, "below_conduction_band_eV": 0.91}], "formation_energy_with_fermi_level_at_valence_band_top_eV": {"+1": 0.19, "0": 1.09, "-1": 2.45}, "formation_energy_with_fermi_level_in_mid_gap_eV": 1.09, "growth_for_these_energies": {"favours_the_defect": "most", "chemical_potentials_from_elements_at_0_K_eV": {"F": -3.33, "S": -0.56}, "in_equilibrium_with": ["elemental Ge", "solid Ge₃F₈ from the Materials Project"]}, "unpaired_electrons": {"+1": 0, "0": 1, "-1": 0}, "capture_of_a_carrier": {"charge_before": -1, "captures": "hole", "zero_phonon_line_eV": 1.35, "relaxation_energy_eV": 0.54, "mean_phonon_energy_meV": 25, "huang_rhys_factor": 21.6, "classical_barrier_to_nonradiative_capture_eV": 0.31, "emission_peak_if_radiative_eV": 0.82, "emission_width_at_300_K_eV": 0.41}}, "structure": {"origin_choice": 2, "cell": {"a": 3.476, "c": 11.006}, "sites": [["Ge", "2a", 0.75, 0.25, 0.75], ["S", "4d", 0.25, 0.25, 0.1221]], "relaxed_in": "r²SCAN+rVV10", "starting_structure": "a calculated one from the Materials Project"}, "ground_state": {"method": "r²SCAN+rVV10", "program": "our DFT code", "energy_above_hull_meV_per_atom": 26, "magnetic_order": "none"}, "notes_on_the_results": {"notes": ["Aligned by the mean electrostatic potential, HSE06's valence-band top lies 0.46 eV below r²SCAN+rVV10's, and its conduction-band bottom 0.25 eV above r²SCAN+rVV10's, whose gap is 1.56 eV with the supercell's settings. Unless it is said below, a deep level stays put while those edges move, so its depth changes by that edge's shift.", "At a charge of +1, it has 2 Ge at 1.98 to 2.03 Å, where S had 2 Ge at 2.24 Å, and lies 0.8 Å off the site. At a charge of 0, with one unpaired electron and 43% of the atoms' spin on one Ge, it has 1 Ge at 1.80 Å, where S had 2 Ge at 2.24 Å (of which 1 Ge is now 2.52 Å away), and lies 0.7 Å off the site. At a charge of −1, it has 1 Ge at 1.78 Å, where S had 2 Ge at 2.24 Å (of which 1 Ge is now 2.76 Å away), and lies 0.9 Å off the site.", "At a charge of −1 the defect can capture a hole from the valence-band top, which frees 1.35 eV. The atoms then move, by 5.3 amu^½ Å in mass-weighted distance, and give 0.54 eV to phonons, so the emission peaks at 0.82 eV. Of that relaxation, 0.10 eV is the correction for the cell's size, mostly for the ions' polarisation beyond it. The motion and its forces are only those within the cell. By the forces that set off that motion, the phonons' mean energy is 25 meV, and so the Huang–Rhys factor is 22. That makes the band 0.27 eV wide at half its height in the cold, and 0.41 eV at 300 K. The two states' parabolas cross 0.31 eV up, which is the classical barrier to capture without light. Any error in HSE06's gap passes into these energies. Stiff modes rule the phonons' mean energy, so the Huang–Rhys factor is a lower bound. In our tests in GaN, this method's emission peaks were 0.15 to 0.9 eV too low.", "The remaining notes are on the crystal's structure and ground state.", "The crystal lies 26 meV per atom above another structure of this formula, a measured one (COD 1528803) in space group I-42d, whose strongest bonds, judged by their lengths, form a three-dimensional network."], "on_the_method": {"known_error": "Twenty donors' levels were 0.15 eV from measured ones on average, but the seven deeper than 0.1 eV were 0.4 off and the worst 1.4; formation energies were 0.5 eV off for Schottky and Frenkel pairs, nearly all in halides, and a like calculation of neutral oxygen vacancies was 0.8 eV off."}}, "run_times": {"this_property": ["Our DFT code, r²SCAN single point, 2 runs (6 atoms): 6 s (64 k-points) and 7 s (288 k-points) on 4 vCPUs (AMD EPYC).", "Our DFT code, r²SCAN single point with band energies, 2 runs (6 atoms, 64 k-points): 7 s (bands at 21 k-points) and 8 s (bands at 67 k-points) on 4 vCPUs (AMD EPYC).", "Our DFT code, HSE06 single point with band energies (6 atoms, 98 k-points, bands at 4 k-points): 30 s on 16 vCPUs (AMD EPYC).", "Our DFT code, r²SCAN single point with band energies (6 atoms, 144 k-points, bands at 4 k-points): 6 s on 4 vCPUs (AMD EPYC).", "Our DFT code, r²SCAN DFPT Γ-point phonons, permittivity and Born charges with their ground state (6 atoms, 128 k-points, 432-point k-mesh for the density and further k-points of its own for the field's response): 29 s on 16 vCPUs (AMD EPYC).", "pydefect, finite-size charge corrections, 10 runs: 2 to 3 s each on 4 vCPUs (AMD EPYC), summing to 29 s.", "Its runs, timed or not, include those on the perfect crystal, and any on an element, but not those behind its hull of competing phases."]}}